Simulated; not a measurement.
{"formula": "SrPuO2I", "space_group": "P2_1/m", "property": "band gap", "method": {"name": "HSE06, without phonons or spin–orbit coupling", "program": "dft", "known_error": "We have no test on such magnets, and in our tests on four magnetic dioxides of actinides HSE06 missed the measured gap by 0.3 eV on average."}, "notes": ["Whether the gap is direct is judged in the zone of the magnetic cell, which is twice as large as the crystal's primitive cell and folds its bands.", "Spin–orbit coupling, which is left out, splits a partly filled f shell, and may change this gap markedly.", "The remaining notes are on the crystal's structure and ground state.", "A partly filled 5f shell has several states in r²SCAN, and a calculation can end in one that is up to 0.1 eV per atom above the lowest, with another gap and another ranking of the magnetic orders.", "r²SCAN puts the filled 5f levels of plutonium too high and the empty ones too low, so the real gap may be much wider than r²SCAN's, as it was by 1.5 to 2 eV in our tests of three dioxides.", "r²SCAN+rVV10 can choose the wrong magnetic order, or give one to a crystal that really has none."], "caution": "The crystal's structure or ground state is in some doubt; see the notes after the results.", "structure": {"cell": {"a": 7.281, "b": 4.3, "c": 8.069, "beta": 106.39}, "sites": [["Sr", "2e", 0.1582, 0.25, 0.418], ["Pu", "2e", 0.1513, 0.25, 0.9118], ["O", "2e", 0.9666, 0.25, 0.0998], ["O", "2e", 0.9933, 0.25, 0.6434], ["I", "2e", 0.5438, 0.25, 0.2543]], "relaxed_in": "r²SCAN+rVV10", "starting_structure": "a calculated one from the Alexandria database"}, "values": {"band_gap_eV": 2.91, "gap_type": "indirect, but nearly direct", "least_direct_gap_eV": 2.92, "band_gap_with_spin_orbit_eV": null}, "ground_state": {"method": "r²SCAN+rVV10", "program": "dft", "energy_above_hull_meV_per_atom": 30, "band_gap_eV": 0.99, "band_gap_with_spin_orbit_eV": 0.76, "magnetic_order": "antiferromagnetic"}, "notes_on_the_results": {"notes": ["HSE06 with spin–orbit coupling isn't set up here for magnets. The change that the coupling makes in r²SCAN+rVV10 would leave a gap of 2.68 eV, but what it does to this partly filled shell there needn't hold in HSE06.", "The remaining notes are on the crystal's structure and ground state.", "The ground state's moments on plutonium are the spins alone, without the orbital moments that spin–orbit coupling brings. The real moments on plutonium, and their order, may be quite different, or they may vanish."]}, "run_times": {"this_property": ["HSE06 single point with band energies, 2 runs (20 atoms, 18 k-points, bands at 8 k-points, spin-polarised): 25 to 28 min each on 16 vCPUs (Intel Xeon).", "PBEsol+U single point, 2 runs (20 atoms, 6 k-points, spin-polarised): 22 to 91 s each on 4 vCPUs (Intel Xeon).", "PBEsol+U search for the lowest filling of the orbitals (20 atoms, 6 k-points, spin-polarised, light settings): 3.9 min on 4 vCPUs (Intel Xeon).", "Together these used 14 vCPU-hours."]}}